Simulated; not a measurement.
{"formula": "EuF2", "space_group": "Fm-3m", "property": "the optical frequencies, with the atoms that move in each", "method": {"name": "lattice dynamics at Γ, starting from the crystal as relaxed in optB88-vdW", "program": "VASP 6.6.1", "run_in": "optB88-vdW", "as_run": ["VASP calculated the vibrations at Γ from displacements in optB88-vdW, for the relaxed crystal, in its magnetic order."], "in_general": "The harmonic frequencies at the zone centre of the primitive cell are calculated in the ground state's own method and magnetic order, for a metal or an insulator. They leave out the longitudinal shift, anharmonicity and the rest of the zone, so they can't show that a crystal is stable. Against 15 or more crystals' measurements, r²SCAN's and HSE06's highest frequency was typically 2 or 3% off, more if soft. Our DFT code gives the force constants, or VASP the forces on displaced atoms, from which our own scripts take them. The scripts impose the crystal's symmetry and the acoustic sum rule, and find the modes.", "caveats": ["The ground state's runs didn't search the filling of the open d or f shell, so a state of lower energy, perhaps with a gap, may have been missed."]}, "notes": ["VASP calculated the vibrations at Γ from displacements in optB88-vdW, for the relaxed crystal, in its magnetic order."], "structure": {"cell": {"a": 5.824}, "sites": [["Eu", "4a", 0, 0, 0], ["F", "8c", 0.25, 0.25, 0.25]], "relaxed_in": "optB88-vdW", "starting_structure": "a measured one from the Crystallography Open Database"}, "values": {"lowest_optical_vibration_at_Γ_in_cm⁻¹": 177, "highest_vibration_at_Γ_without_the_longitudinal_shift_in_cm⁻¹": 281}, "notes_on_the_results": {"notes": ["Optical vibrations at Γ in cm⁻¹, each with the element that has the largest share of its kinetic energy: 177 (×3, 80% F), 281 (×3, 100% F).", "Each element's frequency in cm⁻¹, if one of its atoms moved in every primitive cell, all in step, with the other atoms held, as a root mean square over sites and directions: Eu 79 and F 228. The root mean square of all the frequencies at Γ, with the three acoustic ones as zero, is 192 cm⁻¹."]}, "run_times": {"this_calculation": ["VASP, optB88-vdW forces in one displaced cell for Γ phonons, 2 runs (3 atoms, 16×16×16 k-mesh, spin-polarised): 4.9 to 8.1 min each on 16 vCPUs."]}}